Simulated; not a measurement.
{"formula": "LiSn3Sb(PO4)6", "space_group": "R3", "property": "Bader charges", "method": {"name": "r²SCAN, with Bader's analysis of the density", "program": "our DFT code", "known_error": "In our tests on over 100 crystals, our DFT code's and VASP's mean charges of an element differed by 0.01 e in the median, and by about 0.3 e at most, in perchlorates, where our DFT code's match a calculation with all the electrons."}, "notes": ["Sites are numbered by element in the order of the structure's list, and are given only where an element's atoms differ by 0.05 e or more.", "A Bader charge is not an oxidation state: in a salt it's usually smaller, and in an alloy it also counts how the atoms share the space.", "Our own script averages the atoms' charges, and gives any maximum of the density on a bond between two like atoms of a non-metal or metalloid to those atoms.", "The values leave out spin–orbit coupling.", "The remaining notes are on the crystal's structure and ground state.", "The gap in r²SCAN is typically 20 to 30% too narrow, by our tests."], "structure": {"cell": {"a": 8.388, "c": 22.532}, "sites": [["Li", "3a", 0, 0, -0.0004], ["Sn", "3a", 0, 0, 0.1304], ["Sn", "3a", 0, 0, 0.3366], ["Sn", "3a", 0, 0, 0.8408], ["Sb", "3a", 0, 0, 0.6331], ["P", "9b", 0.0004, 0.2916, 0.2356], ["P", "9b", 0.0063, 0.7154, 0.7329], ["O", "9b", 0.0075, 0.8025, 0.792], ["O", "9b", 0.0222, 0.8323, 0.0677], ["O", "9b", 0.0196, 0.2137, 0.1767], ["O", "9b", 0.0832, 0.8547, 0.3864], ["O", "9b", 0.0834, 0.8632, 0.6827], ["O", "9b", 0.1661, 0.4613, 0.564], ["O", "9b", 0.1863, 0.4415, 0.9513], ["O", "9b", 0.1983, 0.4487, 0.2503]], "relaxed_in": "r²SCAN", "starting_structure": "a calculated one from the Alexandria database"}, "values": {"mean_charges_e": {"Li": 0.94, "Sn": 2.78, "Sb": 3.29, "P": 3.92, "O": -1.5}, "charges_of_unlike_sites_e": {"O1": -1.52, "O2": -1.52, "O3": -1.51, "O4": -1.5, "O5": -1.48, "O6": -1.51, "O7": -1.52, "O8": -1.47}, "mean_basin_volumes_Å3": {"Li": 4.5, "Sn": 9.4, "Sb": 8.4, "P": 2.7, "O": 16.1}}, "ground_state": {"method": "r²SCAN", "program": "our DFT code", "energy_above_hull_meV_per_atom": 0, "magnetic_order": "none"}, "notes_on_the_results": {"notes": ["The basins leave out 3% of the cell, where the density is under 0.001 electrons per bohr³."]}, "run_times": {"this_property": ["Our DFT code, r²SCAN single point with Bader charges (35 atoms, 98 k-points): 27 s on 16 vCPUs (Intel Xeon)."]}}